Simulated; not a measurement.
{"formula": "Sc2GeTe4", "space_group": "C2/m", "property": "point defect", "of": {"defect": "Te on Ge's site"}, "method": {"name": "HSE06 supercell at one k-point, with the atoms held where r²SCAN+rVV10 left them after a search in PBEsol, and corrected for its size", "program": "VASP 6.6.1, with our DFT code for the band gap and the permittivities, and pydefect 0.10.1 for the correction"}, "notes": ["Charges from +2 to −2 were calculated, in a supercell of 56 atoms whose images lie 11.0 Å apart. There, at one mean-value k-point, away from Γ, VASP relaxed 21 defect structures with PBEsol, and then, with r²SCAN+rVV10, the best at each charge that the defect held. A relaxation stops, often at its first step in the second functional, once it is predicted to gain under 4 meV more in the first or 8 meV in the second, and that gain is counted. One that runs out of steps may have up to 50 meV left. The size correction (after Kumagai and Oba) uses a static permittivity of 24 to 72 by axis.", "Only the nearest neighbours are listed, so longer bonds may be left out.", "The remaining notes are on the crystal's structure and ground state.", "With spin–orbit coupling a gap in r²SCAN+rVV10 is usually too narrow, so it needn't be nearer the real one than the gap without."], "caution": "Some of these results are doubtful; see the notes after them.", "values": {"host_band_gap_eV": 0.8, "stable_charges": [2, 0, -2], "further_charges_may_be_stable": true, "transition_levels": [{"charges": "+2/0", "above_valence_band_eV": 0.4, "below_conduction_band_eV": 0.4}, {"charges": "0/-2", "above_valence_band_eV": 0.55, "below_conduction_band_eV": 0.25}]}, "structure": {"cell": {"a": 15.418, "b": 4.139, "c": 7.21, "beta": 116.27}, "sites": [["Sc", "4i", 0.2596, 0, 0.2782], ["Ge", "2a", 0, 0, 0], ["Te", "4i", 0.1211, 0, 0.4554], ["Te", "4i", 0.3653, 0, 0.0242]], "relaxed_in": "r²SCAN+rVV10", "starting_structure": "a calculated one from the Alexandria database"}, "ground_state": {"method": "r²SCAN+rVV10", "program": "our DFT code", "energy_above_hull_meV_per_atom": 52, "magnetic_order": "none"}, "notes_on_the_results": {"notes": ["VASP then ran HSE06 on five of the defect's structures and on the perfect cell, with the atoms held. Those are the states that were stable in r²SCAN or might become so, and the hybrid hasn't tested any other charge. The valence-band top is the perfect cell's highest level, moved by r²SCAN's step from its k-point to the true top, and the gap of 0.8 eV is HSE06's by our DFT code. These values leave out spin–orbit coupling, which narrows the ground state's gap by 0.12 eV.", "As the Fermi level rises through the gap, the defect's charge goes from +2 to 0, then −2. (+2/0) lies 0.40 eV above the valence-band top and 0.40 eV below the conduction-band bottom. It takes more than one electron at once, but there the charge +1 lies 0.07 eV higher, so near that a negative U isn't shown. (0/−2) lies 0.55 eV above the valence-band top and 0.25 eV below the conduction-band bottom. It takes more than one electron at once, but there the charge −1 lies 0.10 eV higher, so near that a negative U isn't shown.", "Counting from the valence-band top, the study from r²SCAN+rVV10's energies, in the same gap, has (+2/0) at 0.36 eV; (0/−2) at 0.55 eV.", "At a charge of +2, it has 6 Te at 3.02 to 3.06 Å and 2 Sc at 3.67 Å, where Ge had 6 Te at 2.99 Å and 2 Sc at 3.60 Å. At a charge of 0, it has 1 Sc at 2.78 Å and 3 Te at 2.88 to 2.97 Å, where Ge had 6 Te at 2.99 Å and 2 Sc at 3.60 Å (of which 1 Sc is now 4.20 Å away and 3 Te are now 3.47 Å away), and lies 0.7 Å off the site. At a charge of −2, it has 1 Te at 2.69 Å, 1 Ge at 2.78 Å and 1 Sc at 2.98 Å, where Ge had 6 Te at 2.99 Å and 2 Sc at 3.60 Å (of which 1 Sc is now 4.21 Å away and 5 Te are now 3.33 to 4.16 Å away), and lies 1.2 Å off the site, and one Te atom has moved 0.9 Å away from the defect's site, and two Te have formed a bond of 3.22 Å.", "That near the conduction-band bottom, and at so high a charge, (0/−2) may not lie in the gap at all, given the error of the correction for the cell's size.", "The remaining notes are on the crystal's structure and ground state.", "In r²SCAN+rVV10, a gap as narrow as this crystal's is often half the real one, or less."], "on_the_method": {"known_error": "This sort of defect wasn't checked systematically, but donors' levels deeper than 0.1 eV were 0.3 eV from measured ones on average, and anion vacancies' 0.5 eV."}}, "run_times": {"this_property": ["Our DFT code, r²SCAN single point, 2 runs (7 atoms): 8 s (48 k-points) and 14 s (200 k-points) on 4 vCPUs.", "Our DFT code, r²SCAN single point with band energies, 3 runs (7 atoms, 135 k-points): from 15 s (bands at 205 k-points) to 39 s (bands at 52 k-points) on 4 vCPUs, summing to 74 s.", "Our DFT code, HSE06 single point with band energies (7 atoms, 80 k-points, bands at 5 k-points): 1.9 min on 16 vCPUs (AMD EPYC).", "Our DFT code, r²SCAN single point with band energies (7 atoms, 108 k-points, bands at 4 k-points): 11 s on 4 vCPUs (AMD EPYC).", "Our DFT code, r²SCAN DFPT Γ-point phonons, permittivity and Born charges with their ground state (7 atoms, 135 k-points, 525-point k-mesh for the density and further k-points of its own for the field's response): 1.7 min on 16 vCPUs (Intel Xeon).", "pydefect, finite-size charge corrections, 22 runs: 2 to 3 s each on 4 vCPUs, summing to 49 s.", "Its runs, timed or not, include those on the perfect crystal, and the semilocal search for the defect's structures."]}}